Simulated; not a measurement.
{"formula": "CaAu2Al2", "space_group": "I4/mmm", "property": "Bader charges", "method": {"name": "r²SCAN, with Bader's analysis of the density", "program": "our DFT code", "known_error": "In our tests on over 100 crystals, our DFT code's and VASP's mean charges of an element differed by 0.01 e in the median, and by about 0.3 e at most, in perchlorates, where our DFT code's match a calculation with all the electrons."}, "notes": ["A Bader charge is not an oxidation state: in a salt it's usually smaller, and in an alloy it also counts how the atoms share the space.", "Our own script averages the atoms' charges, and gives any maximum of the density on a bond between two like atoms of a non-metal or metalloid to those atoms.", "Electrons between the atoms, as in an electride, count as an atom's unless the density has a maximum there.", "The values leave out spin–orbit coupling."], "values": {"mean_charges_e": {"Ca": 1.46, "Au": -2.44, "Al": 1.71}, "mean_basin_volumes_Å3": {"Ca": 14.3, "Au": 34.7, "Al": 8.8}}, "structure": {"cell": {"a": 4.209, "c": 11.431}, "sites": [["Ca", "2a", 0, 0, 0], ["Au", "4e", 0, 0, 0.3787], ["Al", "4d", 0, 0.5, 0.25]], "relaxed_in": "r²SCAN", "starting_structure": "a calculated one from the Open Quantum Materials Database"}, "ground_state": {"method": "r²SCAN", "program": "our DFT code", "energy_above_hull_meV_per_atom": 0, "magnetic_order": "none"}, "run_times": {"this_property": ["Our DFT code, r²SCAN single point with Bader charges (5 atoms, 864 k-points): 14 s on 4 vCPUs (Intel Xeon)."]}}